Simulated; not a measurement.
{"formula": "Ba3BiFe2O9", "space_group": "P-3m1", "property": "band gap", "method": {"name": "HSE06, without phonons or spin–orbit coupling", "program": "dft", "known_error": "In our tests HSE06 left no gap in two magnets that are measured to have one of about 1 eV or more."}, "notes": ["The calculation keeps the crystal's symmetry, so it could miss a gap that needs orbitals or charges to order, or atoms to pair.", "The remaining notes are on the crystal's structure and ground state.", "r²SCAN+U can choose the wrong magnetic order, or give one to a crystal that really has none."], "caution": "The crystal's structure or ground state is in some doubt; see the notes after the results.", "structure": {"cell": {"a": 5.756, "c": 7.078}, "sites": [["Ba", "1a", 0, 0, 0], ["Ba", "2d", "1/3", "2/3", 0.3257], ["Bi", "1b", 0, 0, 0.5], ["Fe", "2d", "1/3", "2/3", 0.8442], ["O", "3e", 0.5, 0, 0], ["O", "6i", 0.1717, 0.8283, 0.6737]], "relaxed_in": "r²SCAN+U (U = 2.5 eV on Fe)", "starting_structure": "a calculated one from the Alexandria database"}, "values": {"band_gap_eV": 0.0, "sizes_of_the_largest_moments_within_atomic_spheres_μB": {"Fe": 3.82}}, "ground_state": {"method": "r²SCAN+U", "program": "dft", "energy_above_hull_meV_per_atom": 28, "band_gap_eV": 0.0, "band_gap_with_spin_orbit_eV": 0.0, "magnetic_order": "antiferromagnetic"}, "notes_on_the_results": {"notes": ["The remaining notes are on the crystal's structure and ground state.", "The Fe ions lie on a symmetry axis and, by a rough count from the net moment, may have their d level partly filled, and no run started from a Jahn–Teller distortion that alternates from ion to ion. So r²SCAN+U could have missed a gap that needs such a distortion, or an order of the orbitals or charges.", "The ground state's Fermi level lies about 0.5 eV below a gap of about 0.6 eV, with 2 holes between them for every 30 atoms.", "The crystal comes out as a metal with its U, which suits insulators: a U favours moments, and an order of charges or orbitals that would open a gap can be missed."]}, "run_times": {"this_property": ["HSE06 single point with band energies, 2 runs (30 atoms, 50 k-points, bands at 3 k-points, spin-polarised): 69 to 81 s each on 32 vCPUs (AMD EPYC).", "PBEsol+U single point, 2 runs (30 atoms, 9 k-points, spin-polarised): 11 to 12 s each on 4 vCPUs (AMD EPYC).", "PBEsol+U search for the lowest filling of the orbitals (30 atoms, 9 k-points, spin-polarised, light settings): 20 s on 4 vCPUs (AMD EPYC).", "Together these used 83 vCPU-minutes."]}}